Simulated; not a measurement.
{"formula": "Li2PdGa", "space_group": "F-43m", "property": "phonon-limited electrical resistivity", "method": {"name": "Harmonic phonons and their coupling to the electrons by linear response in r²SCAN, without spin–orbit coupling, and then the Boltzmann equation, whose result our own script scales to the converged plasma energy", "program": "dft", "known_error": "In our tests it gave 0.35 to 1.6 times the measured resistivities of 37 compounds, and typically 0.85 times."}, "notes": ["The mesh of phonons stands for a supercell 13 Å wide. The electrons' smearing of 0.4 eV, with which the phonons were calculated, can hide a weak charge-density wave. For the sums over the Fermi surface, the phonons and their coupling were interpolated onto a much denser mesh.", "The wire is a square one along an edge of the cubic cell, whose walls scatter every electron diffusely. Wires in other directions may differ: in our two tests on cubic metals, they gave up to 7% more in NiAl, and about twice as much in ReO₃.", "In our tests on 20 superconductors, λ in r²SCAN was typically 1.5 times the value inferred from experiment."], "caution": "Some of these results are doubtful; see the notes after them.", "structure": {"cell": {"a": 6.045}, "sites": [["Li", "4a", 0, 0, 0], ["Li", "4c", 0.25, 0.25, 0.25], ["Pd", "4b", 0.5, 0.5, 0.5], ["Ga", "4d", 0.75, 0.75, 0.75]], "relaxed_in": "r²SCAN", "starting_structure": "a calculated one from the Materials Project"}, "values": {"resistivity_300K_microohm_cm": 8.8, "resistivity_rise_300K_percent_per_K": 0.37, "resistivity_77K_microohm_cm": 1.5, "resistivity_of_8nm_wire_along_best_of_three_axes_300K_microohm_cm": 20, "current_weighted_mean_free_path_300K_nm": 9.9, "drude_lifetime_300K_fs": 9.6, "electronic_thermal_conductivity_by_wiedemann_franz_300K_W_per_m_K": 83, "plasma_energy_eV": 7.6, "root_mean_square_fermi_speed_1e6_m_per_s": 0.94, "states_of_both_spins_at_fermi_level_per_eV_per_atom": 0.34, "electron_phonon_coupling_lambda": 0.44, "transport_electron_phonon_coupling": 0.45, "phonon_energy_below_which_half_of_the_transport_coupling_lies_meV": 13, "phonon_energy_below_which_half_of_the_resistivity_at_77K_lies_meV": 11}, "ground_state": {"method": "r²SCAN", "program": "dft", "energy_above_hull_meV_per_atom": 0, "magnetic_order": "none"}, "notes_on_the_results": {"notes": ["In μΩ cm, the resistivity is 1207 times the transport coupling, λ_tr, over the square of the plasma energy in eV, times 0.94 for how fully 300 K excites the phonons, and times 0.99 for the rest: the current favours the states that scatter least, and the bands change within kT of the Fermi level. The rise with temperature and the value at 77 K are by Ziman's formula, which at 77 K lay 10 to 80% above the full Boltzmann equation in our tests.", "The mean free path isn't scaled to the converged plasma energy, and its convergence with the mesh for the Fermi surface wasn't checked. With an eighth of the points on the mesh for the Fermi surface, the resistivity comes out within 1%, and the wire's differs by under 1%. The full mesh's density of states is within 3% of the converged one. The phonons' own mesh wasn't refined. The phonons were calculated directly at none of the wavevectors that would double the primitive cell, so an instability there could be missed."]}, "run_times": {"this_property": ["r²SCAN single point (4 atoms, 6×6×6 k-mesh): 3 s on 4 vCPUs (AMD EPYC).", "r²SCAN relaxation, 2 runs (4 atoms, 4 steps): 7 s (9×9×9 k-mesh) and 12 s (16×16×16 k-mesh) on 4 vCPUs (AMD EPYC).", "r²SCAN DFPT electron–phonon coupling with its ground state, Boltzmann resistivity and Eliashberg equations (4 atoms, 9×9×9 k-mesh, 3×3×3 q-mesh, 24×24×24 fine k- and q-mesh): 5.2 min on 16 vCPUs (AMD EPYC).", "Together these used 85 vCPU-minutes."]}}